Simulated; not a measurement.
{"formula": "Na7O2(PO4)", "space_group": "Ibam", "property": "refractive index and optical absorption", "method": {"name": "r²SCAN by independent particles, moved to HSE06's gap, without excitons, local fields, phonons or spin–orbit coupling", "program": "dft", "known_error": "In our tests on 54 crystals with direct gaps over 1.2 eV, it missed the refractive index measured below the gap by 3% on average, while Abbe numbers were about a quarter too high, and absorption near the edge was often only half the measured."}, "notes": ["The onsets share the error of HSE06's gap. In our tests on 150 semiconductors to which it gave 1 to 4 eV, HSE06 missed the measured gap by 0.3 eV on average, and was up to about 1 eV too narrow in ionic ones.", "The remaining notes are on the crystal's structure and ground state.", "The gap in r²SCAN is typically 20 to 30% too narrow, by our tests."], "structure": {"cell": {"a": 5.963, "b": 10.692, "c": 12.071}, "sites": [["Na", "4a", 0, 0, 0.25], ["Na", "8j", 0.2195, 0.0366, 0], ["Na", "16k", 0.137, 0.2696, 0.1145], ["P", "4b", 0.5, 0, 0.25], ["O", "8j", 0.0941, 0.8399, 0], ["O", "16k", 0.1527, 0.4139, 0.3208]], "relaxed_in": "r²SCAN", "starting_structure": "a calculated one from the Alexandria database"}, "values": {"refractive_index_at_long_wavelengths": 1.57, "electronic_permittivity": 2.47, "refractive_index_at_589_nm": 1.61, "refractive_index_at_589_nm_by_polarisation": {"along a": 1.58, "along b": 1.59, "along c": 1.65}, "birefringence_at_long_wavelengths": 0.063, "birefringence_at_589_nm": 0.075, "abbe_number": 17, "onset_of_direct_absorption_at_1_per_μm_eV": 3.12, "onset_above_band_gap_eV": 0.15, "onset_of_direct_absorption_at_10_per_μm_eV": 4.75, "direct_absorption_at_589_nm_per_μm": 0, "efficiency_of_an_ideal_solar_cell_0.5_μm_thick_by_direct_absorption_percent": 3.0}, "ground_state": {"method": "r²SCAN", "program": "dft", "energy_above_hull_meV_per_atom": 43, "magnetic_order": "none"}, "notes_on_the_results": {"notes": ["Every transition is moved up by 0.92 eV, which makes the least direct gap 3.08 eV, as in HSE06. The band gap in HSE06 is 2.97 eV, and without phonons nothing is absorbed between the two.", "The transition across r²SCAN's least direct gap, at Γ, is weak: its Kane energy 2|p|²/m is 0.83 eV, as a mean over polarisations (1.2 along a, 1.3 along b and 0.00 along c). That is summed over the 3 transitions within about 0.03 eV of the lowest. The first transition at that point whose mean Kane energy is 1 eV or more lies 0.56 eV higher.", "Some polarisation reaches 1 per μm at 3.09 eV, and at 3.63 eV all of them do, a spread of 0.54 eV. By axis, it is first reached at 3.12 eV along a, 3.09 eV along b and 3.63 eV along c.", "Up to 10 eV, the mean ε₂, smoothed by 0.1 eV, has peaks of 1.2 at 6.3 eV and 1.5 at 8.6 eV.", "Sunlight (AM1.5G) offers 2.0 mA/cm² above the band gap of 2.97 eV, of which a film 500 nm thick on a mirror, with no reflection at its front, absorbs 1.2 by direct transitions. With only the radiative loss of a perfect absorber with that gap, a film's efficiency would be 3.0%."]}, "run_times": {"this_property": ["HSE06 single point with band energies (28 atoms, 32 k-points, bands at 1 k-point): 34 s on 16 vCPUs (Intel Xeon).", "r²SCAN single point with independent-particle optics (28 atoms, 45 k-points, 187 bands, k·p interpolation between the k-points): 2.4 min on 4 vCPUs (Intel Xeon).", "r²SCAN single point with independent-particle optics (28 atoms, 45 k-points, 1 k-point for the optics, 40 empty bands): 39 s on 4 vCPUs (Intel Xeon).", "Together these used 21 vCPU-minutes."]}}